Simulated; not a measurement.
{"formula": "TbYbS3", "space_group": "Cmcm", "property": "effective masses", "method": {"name": "r²SCAN without spin–orbit coupling or phonons, as the bare bands' conductivity masses, averaged over each edge's carriers at 300 K", "program": "Our DFT code and BoltzTraP2 26.3.1", "known_error": "Our tests don't cover masses that fail their checks, or that are from a gap under 0.1 eV."}, "notes": ["Carrier masses, by BoltzTraP2 on our DFT code's bands in r²SCAN without spin–orbit coupling, whose gap is 0.08 eV. They are averaged over the carriers in all of a band edge's valleys at 300 K, with one relaxation time. The figures in these notes are only a guide, and aren't given as values.", "The remaining notes are on the crystal's structure and ground state.", "Tb is calculated as trivalent, with its 4f electrons held in the core, so their moment and levels are left out. Its PAW file is pslibrary's, regenerated with an added f projector that was set by agreement with VASP.", "r²SCAN binds trivalent Yb too weakly, by about 0.6 eV for each Yb atom beyond its usual error, and divalent YbCl₂ by 0.4, in our tests against measurement. It also puts Yb's filled 4f levels too high, which narrows the gap of a compound of divalent Yb or closes it.", "Beside the open 4f shell of trivalent Ce, Eu or Yb, the gap in r²SCAN usually opens at the 4f levels, and was 4 to 8 times too narrow in our tests on five oxides.", "The ground state's values with spin–orbit coupling are our DFT code's without it, plus the changes that VASP finds in r²SCAN, since our DFT code can't add it with our PAW files that hold 4f electrons in the core.", "r²SCAN can choose the wrong magnetic order, or give one to a crystal that really has none."], "caution": "Some of these results are doubtful; see the notes after them.", "values": {"electron_mass_mₑ": null, "hole_mass_mₑ": null}, "structure": {"cell": {"a": 3.8, "b": 12.503, "c": 9.406}, "sites": [["Tb", "4c", 0, 0.2509, 0.25], ["Yb", "4a", 0, 0, 0], ["S", "4c", 0, 0.9062, 0.25], ["S", "8f", 0, 0.3547, 0.5702]], "relaxed_in": "r²SCAN", "starting_structure": "a guess, made by putting other elements into another crystal's structure, and relaxing or resizing it with learned potentials"}, "ground_state": {"method": "r²SCAN", "program": "our DFT code", "energy_above_hull_meV_per_atom": 34, "magnetic_order_without_the_4f_moments_of_Tb": "antiferromagnetic"}, "notes_on_the_results": {"notes": ["Electrons: 4.48 mₑ along b, 6.44 along c and 9.48 along a, with a harmonic mean of 6.20. Their density-of-states mass, with all bands and valleys, is 10.1 mₑ. At the edge's own wavevector, the next band of its spin lies 0.04 eV higher. Among the states within 0.1 eV of the edge, that vertical distance falls to zero.", "Holes: 0.99 mₑ along a, 1.24 along c and 2.21 along b, with a harmonic mean of 1.32. Their density-of-states mass, with all bands and valleys, is 1.41 mₑ. At the edge's own wavevector, the next band of its spin lies 0.04 eV lower. Among the states within 0.1 eV of the edge, that vertical distance falls to zero.", "The magnetic cell is twice as large as the crystal's primitive cell. That folds the bands, so the next band can be the same one, brought from another wavevector.", "With a gap under 0.1 eV the masses are unsure, since a slight error in the levels could close it, or change a light mass greatly."]}, "run_times": {"this_property": ["Our DFT code, r²SCAN single point with band energies, 6 runs (20 atoms, 240 k-points, spin-polarised): from 68 s (bands at 276 k-points) to 3.2 min (bands at 320 k-points) on 16 vCPUs, summing to 13 min.", "BoltzTraP2, band interpolation and Boltzmann transport (20 atoms, 16 bands, 690 irreducible k-points): 29 s on 4 vCPUs (AMD EPYC).", "Together these used 3.6 vCPU-hours."]}}